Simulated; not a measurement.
{"formula": "BaSi6N8", "space_group": "Imm2", "property": "effective masses", "method": {"name": "r²SCAN without spin–orbit coupling or phonons, as the bare bands' conductivity masses, averaged over each edge's carriers at 300 K", "program": "The DFT code and BoltzTraP2 26.3.1", "known_error": "In our tests against HSE06 with spin–orbit coupling, r²SCAN's mean masses were 8% off for the electrons of 12 semiconductors and 13% off for the holes of nine, which were mostly too light."}, "notes": ["A carrier's mass is the harmonic mean over directions.", "The distance to the next band is the least at one k-point, among the states within 0.1 eV of the edge.", "Coordinates of k are in the reciprocal axes of the conventional cell.", "The remaining notes are on the crystal's structure and ground state.", "The gap in r²SCAN is typically 20 to 30% too narrow, by our tests."], "values": {"electron_mass_mₑ": 1.3, "electron_masses_by_direction_mₑ": {"along a": 1.1, "along b": 1.2, "along c": 2.0}, "electron_density_of_states_mass_mₑ": 2.0, "effective_density_of_conduction_states_at_300_K_per_cm3": 7e+19, "conduction_bottom_at": "near k = (0, 1, 0.17)", "distance_to_the_next_conduction_band_eV": 0.88, "hole_mass_mₑ": 1.8, "hole_masses_by_direction_mₑ": {"along a": 1.1, "along b": 1.7, "along c": 5.7}, "hole_density_of_states_mass_mₑ": 4.0, "effective_density_of_valence_states_at_300_K_per_cm3": 2e+20, "valence_top_at": "zone-boundary point k = (0.5, 0, 0.5)", "distance_to_the_next_valence_band_eV": 0.43}, "structure": {"cell": {"a": 7.938, "b": 9.357, "c": 4.841}, "sites": [["Ba", "2a", 0, 0, 0], ["Si", "4d", 0, 0.3715, 0.4835], ["Si", "8e", 0.2011, 0.3391, 0.9884], ["N", "4c", 0.2154, 0, 0.5445], ["N", "4d", 0, 0.3176, 0.1386], ["N", "8e", 0.1794, 0.2982, 0.6371]], "relaxed_in": "r²SCAN", "starting_structure": "a calculated one from the Materials Project"}, "ground_state": {"method": "r²SCAN", "program": "dft", "energy_above_hull_meV_per_atom": 0, "magnetic_order": "none"}, "run_times": {"this_property": ["r²SCAN single point with band energies, 2 runs (15 atoms, 45 k-points): 6 s (bands at 1 k-point) and 13 s (bands at 54 k-points) on 4 vCPUs (AMD EPYC).", "r²SCAN single point with band energies, 4 runs (15 atoms, 45 k-points): from 12 s (bands at 258 k-points) to 19 s (bands at 320 k-points) on 16 vCPUs, summing to 58 s.", "BoltzTraP2, band interpolation and Boltzmann transport (15 atoms, 3 bands, 566 irreducible k-points): 6 s on 4 vCPUs (AMD EPYC).", "Together these used 17 vCPU-minutes."]}}